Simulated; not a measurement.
{"formula": "Pb0.75Fe0.25S", "space_group": "Fm-3m", "property": "random alloy", "of": {"alloy": "Pb1-xFexS", "x": 0.25}, "method": {"name": "r²SCAN+rVV10 on a special quasirandom cell of 64 atoms, at 0 K and without the entropy of mixing; the gap is HSE06's without spin–orbit coupling, from that cell's highest filled level to its lowest empty one", "program": "The DFT code, and icet 4.0 for the arrangement", "known_error": "In our tests on 44 magnetic insulators of 3d metals, HSE06 missed the measured gap, mostly an edge of absorption, by 0.7 eV on average, and was usually too wide."}, "notes": ["The gap is that of one small arrangement, whose outermost levels may lie on a few atoms, so it can differ in a larger cell.", "The cell's spins were started in the antiferromagnetic order that was found for FeS. No other start was tried, so a lower state may exist, and a real alloy's spins may be disordered. The mixing energy is taken from each end member's own lowest state, which for PbS has no moments.", "Without a U, r²SCAN's gap in a compound with moments on an open d shell can be several times too narrow, or missing.", "HSE06 can hold up the moments of an open d shell, and open a false gap in a compound that is really a metal, or make a real gap far too wide.", "r²SCAN+rVV10 can choose the wrong magnetic order for an end member, or give one to a crystal that really has none.", "Spin–orbit coupling is left out, which may narrow the gap.", "The distances are means over each shared site's 6 nearest atoms in the structure that is given, and leave out any bond that the cell has formed since."], "caution": "Some of these results are doubtful; see the notes after them.", "structure": {"cell": {"a": 5.814}, "sites": [[{"Pb": 0.75, "Fe": 0.25}, "4a", 0, 0, 0], ["S", "4b", 0.5, 0.5, 0.5]], "relaxed_in": "r²SCAN+rVV10", "starting_structure": "one between the relaxed PbS and FeS, both begun in the structure of PbS, which is a measured one from the Crystallography Open Database"}, "values": {"band_gap_eV": 1.11, "mixing_energy_meV_per_atom": 65.3, "interaction_parameter_eV_per_shared_site": 0.696, "formation_energy_eV_per_atom": -0.537, "net_spin_moment_μB_per_atom": null, "mean_sizes_of_spin_moments_in_atomic_spheres_μB": {"Fe": 3.32}, "density_g_per_cm3": 6.83, "volume_Å3_per_atom": 24.5, "volume_above_vegards_law_percent": 6.8, "mean_lengths_of_the_given_structures_bonds_Å": {"Pb–S": 2.98, "Fe–S": 2.81}}, "ground_state": {"method": "r²SCAN+rVV10", "program": "dft", "energy_above_hull_meV_per_atom": 100}, "notes_on_the_results": {"notes": ["Those differ slightly, which adds to the error of any difference between the runs, and can by itself fail a check.", "The cell didn't keep the structure that is given, since its atoms lie 0.40 Å (rms) from their sites and it was strained by 4%, so its values are those of a distorted form.", "By a learned potential, FeS would distort in this structure and gain 211 meV per atom. Its energy and volume leave that out, while the alloy's cell was free to distort, so the mixing energy may be too low, and the departure from Vegard's law may be the distortion's.", "Among measured and predicted phases the hull is of PbS (Fm-3m) and FeS (P4/nmm), and lies 35 meV per atom below the end members in this structure, from which the mixing energy is taken.", "The cell's net moment of 0.25 μB per atom doesn't count as a value, since it depends on how this one arrangement shares the atoms between the two directions of spin.", "The structure is the supercell's average, in PbS's symmetry, and the atoms lie up to 0.72 Å from its sites. A learned potential took the relaxation's first steps, and DFT finished it.", "The formation energy is relative to fcc Pb, ferromagnetic bcc Fe and orthorhombic S₈."]}, "run_times": {"this_property": ["r²SCAN+rVV10 single point, 2 runs (2 atoms, 6×6×6 k-mesh): 3 s and 5 s (spin-polarised) on 4 vCPUs (Intel Xeon 6975P-C).", "r²SCAN+rVV10 relaxation, 2 runs (2 atoms): 5 s (7×7×7 k-mesh, 5 steps) and 5 s (9×9×9 k-mesh, 4 steps) on 4 vCPUs (Intel Xeon 6975P-C).", "r²SCAN+rVV10 single point with band energies, 2 runs (2 atoms, 432 k-points): 3 s (bands at 12 k-points) and 9 s (bands at 97 k-points) on 4 vCPUs.", "r²SCAN+rVV10+SOC single point with band energies, 2 runs (2 atoms, 6×6×6 k-mesh): 3 s (bands at 7 k-points) and 6 s (with a search for the band edges over many further k-points) on 4 vCPUs.", "The learned potential PET-OMat, first guess at the structure, which DFT may not use (2 atoms): 7 s on 4 vCPUs (AMD EPYC).", "r²SCAN+rVV10 single point, 3 runs: from 6 s (2 atoms, 7×7×7 k-mesh, spin-polarised) to 19 s (4 atoms, 192 k-points, spin-polarised) on 4 vCPUs (Intel Xeon), summing to 33 s.", "r²SCAN+rVV10 single point (64 atoms, 72 k-points, spin-polarised): 20 min on 16 vCPUs (Intel Xeon).", "r²SCAN+rVV10 relaxation, 3 runs (2 atoms, spin-polarised): from 12 s (10×10×10 k-mesh, 2 steps) to 80 s (15×15×15 k-mesh, 8 steps) on 4 vCPUs (Intel Xeon), summing to 2.2 min.", "r²SCAN+rVV10 relaxation, 5 runs (spin-polarised): from 16 s (2 atoms, 19×19×19 k-mesh, 4 steps) to 78 s (4 atoms, 576 k-points, 8 steps) on 16 vCPUs (Intel Xeon), summing to 3.9 min.", "r²SCAN+rVV10 single point, 12 runs (spin-polarised): from 5 s (2 atoms, 12×12×12 k-mesh, light settings) to 60 s (4 atoms, 864 k-points, light settings) on 4 vCPUs (Intel Xeon), summing to 4.2 min.", "r²SCAN+rVV10 relaxation, 4 runs (spin-polarised): from 37 s (4 atoms, 3,610 k-points, 7 steps) to 22 min (64 atoms, 3×3×3 k-mesh, 6 steps) on 16 vCPUs, summing to 24 min.", "r²SCAN+rVV10 single point with band energies (4 atoms, 4,000 k-points, bands at 396 k-points, spin-polarised): 19 s on 16 vCPUs (Intel Xeon).", "The learned potential PET-OMat, relaxations of the shaken end members, with the choice of their supercell (64 atoms): 97 s on 4 vCPUs (AMD EPYC).", "icet and the learned potential PET-OMat, search for a special quasirandom structure, and its relaxation to start DFT from (64 atoms): 74 s on 4 vCPUs (AMD EPYC).", "r²SCAN+rVV10 relaxation, unconverged (64 atoms, 3×3×3 k-mesh, spin-polarised, 6 steps): 30 min on 16 vCPUs (Intel Xeon).", "r²SCAN+rVV10 single point with band energies, 3 runs (64 atoms, 72 k-points, spin-polarised): from 12 min (bands at 7 k-points) to 38 min (bands at 76 k-points) on 16 vCPUs (Intel Xeon), summing to 69 min.", "HSE06 single point with band energies (64 atoms, 4 k-points, bands at 2 k-points, spin-polarised): 9.0 min on 32 vCPUs (Intel Xeon).", "Together these used 45 vCPU-hours.", "Of these, the runs added for a random alloy's supercell (methods run: r²SCAN+rVV10, a learned potential, HSE06) used 45 vCPU-hours.", "A calculation may also rest on runs that weren't added for it.", "Its runs, timed or not, include those on its pure end members."]}}